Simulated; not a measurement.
{"property": "capture of carriers at a defect's level", "host": "monoclinic HfO₂", "formula": "HfO2", "space_group": "P2_1/c", "defect": "Sr on a site of Hf next to Ti on a site of Hf", "symbol": "Sr_Hf–Ti_Hf", "level": "(0/-1)", "series": ["Capture at the levels of Sr_Hf–Ti_Hf in monoclinic HfO₂", "Capture at the (0/-1) level of Sr_Hf in monoclinic HfO₂, alone and with a neighbouring defect", "Capture at the (0/-1) level of Ti_Hf in monoclinic HfO₂, alone and with a neighbouring defect"], "method": "Every value is calculated by DFT, and not measured, in our plane-wave PAW DFT code. Each is under its method's name: the screened hybrid HSE06; DD-r²SCAN, which is r²SCAN with a share of 1/ε∞ = 0.22 of unscreened exact exchange; the middle-range hybrid HISS; or plain r²SCAN, whose gap is too narrow. The cell has 144 sites, on r²SCAN's lattice, with one mean-value k-point and smooth cutoffs centred on 510 eV (HSE06 and HISS) and 540 eV (DD-r²SCAN and r²SCAN). Each charge's start came from a search of many sites, shapes and spins in r²SCAN and HSE06, on an earlier build. HSE06 relaxed those starts. To find two states that a downhill path joins, one charge's structure is then given the other charge and relaxed. Each method relaxed both states at those spins, and followed each along the line through the minima, with closed shells kept unpolarised. Lower electronic states were searched for at both minima's structures, and not at the other points. The points take a looser SCF tolerance than the default, which moved a test's energy by under 0.2 meV. Where the carrier leaves its orbital on the defect, the difference of the two curves is extended as a straight line. Levels have Kumagai and Oba's correction (Phys. Rev. B 89, 195205), and count from that method's own band edges. The ions beyond the cell are added, as a second vibration that a point charge displaces, to the relaxation energies, Huang–Rhys factors, light, barriers and cross-sections. Cross-sections follow Alkauskas, Yan and Van de Walle (Phys. Rev. B 90, 075202), on each method's anharmonic curves. All take HSE06's electron–phonon coupling with the bands within 26 meV of the edge, uncorrected for the cell's charge, and a point charge's Sommerfeld factor at HSE06's harmonic mean mass. That analysis is by our own code. There is no spin–orbit coupling, dispersion term, vibrational entropy or narrowing of the gap by vibrations.", "lab_check": {"result": "This kind missed most of the marks that were set before it was compared with measurements. Only its levels passed. The figures are HSE06's, mostly for Si, Ge and GaN, and no gate oxide or silicon nitride was checked.", "levels": "Passed in HSE06 and DD-r²SCAN, and missed in the other two. 55 of 57 were found, and missed by 0.13 eV on average (10% of the gap), and by up to 0.67. DD-r²SCAN's missed by 0.13, HISS's by 0.18 and r²SCAN's by 0.28. Differences within a host missed by 0.14 eV, which is 90% of their mean size, though those over 0.2 eV had the right sign in 93% of pairs. The only three in oxides (Ga₂O₃ and ZnO) were all about 0.4 eV too shallow (34 to 71% of their depth). HSE06's gaps of GaN and AlN are 8% too narrow, and the other hybrids' 5 to 16% too wide. Oxides' gaps may be further off.", "relaxation_energies": "Missed. 20 were too large by 0.17 eV on average (53% of the measured mean), as an offset and not a factor, and the other hybrids' were larger still. In GaN about 0.07 eV of that comes from how the measured ones are defined. Changes within a host were good to 28%, and those over 0.1 eV had the right sign in 96% of pairs. Ten phonon energies were 37% too low, largely as they leave out the ions beyond the cell.", "light": "Missed. All 16 energies were too low, by 0.45 eV on average (17%; DD-r²SCAN's missed by 12% and HISS's by 11%) and by up to 1.3 in ZnO, though changes over 0.2 eV within a host all had the right sign. Ten widths in GaN were within 11% on average, but their order was unreliable.", "cross_sections": "Missed badly. 30 of 44 got a value. The 16 that release under three times their relaxation energy were off by a median factor of 10, and by up to 10⁵. The other 14 were off by a median factor of about 6,000, and by up to 10¹⁰ or more, nearly all too low, as were all 7 at attractive centres.", "barriers": "Missed. The cross-sections' own had a value for only 11, which missed by 0.02 eV on average, or as much as their size. Of the 16 classical barriers on the curves, 8 were under 0.1 eV, and the rest were 0.12 to 2.3 eV. So a high barrier or a small cross-section here doesn't show that the real capture is slow."}, "known_error": "A random sample, of 69 levels of 25 defects, was repeated in HSE06 in a cell about twice as large, at one k-point. In gaps over 2 eV the levels moved by 0.3% of the gap on average, the relaxation energies by 1.5% of their mean and the barriers by 5% of theirs. In narrower gaps those were 1.3%, 7% and 27%, the last mostly in a few cases. Cross-sections typically moved under twofold, but at worst by over 10⁵ (in Ge). By the later, fuller set of those repeats, about one in nine distances between the minima, and one in seven Huang–Rhys factors, moved by 10% or more. Searching 26 crossings in all coordinates changed their barriers by about 20% of their mean, and lowered 5 by over 0.1 eV. In a small cell, VASP's HSE06 repeated 172 sums of the two relaxation energies to 0.3% of their mean in the wider gaps, and to 0.5% in the narrower. In one more it ended in another electronic state, and was 55% higher. A barrier that rests on an extended curve is rough. Searching 61 defects again, with three times the random moves, found a lower state at 7 of their 183 stable charges (4%).", "definitions": "Q is the mass-weighted distance along the straight line from the higher charge's minimum (x = 0) to the lower's (x = 1). A charge's relaxation energy is its energy at the other's structure above its own minimum. Its phonon energy is from the cell's curvature along Q about that minimum, and its Huang–Rhys factor counts the phonons in its relaxation. A barrier on the curves is the least classical energy at which the two states meet, with the carrier at its band's edge. Tunnelling or a crossing off the line can make a real activation energy far lower, and a repulsive centre's field adds to it. Marcus's is (released − λ)²/4λ, for the mean relaxation energy λ, where the two are within twofold. A capture is inverted if it releases more than the final charge's relaxation energy. Light's energies are vertical ones, between the level and that band's edge. They're given where they lie in the gap and both charges keep the carrier on the defect, and don't show that it glows. A width is at half height, for a Gaussian. It takes one vibration along the line for all those in the cell, and so is narrower than they would give wherever soft and stiff ones both take part. A cross-section is for direct capture by many phonons alone, into one final structure, and is the coefficient over √(3kT/m), with the density-of-states mass. It leaves out capture through excited or hydrogen-like states, other vibrations, Auger capture and light, so a real one can be far larger. The carrier is taken to be in its band, though many oxides trap holes by themselves. A host's atom between the sites, with an empty site beside it, has sometimes just swung aside by about 1 Å, with its bonds whole. A small v is a vacancy.", "notes_with_values_in_HSE06_unless_they_name_another_method": ["In this host HSE06 traps a hole with no defect, about 0.11 eV from its band's edge. So a defect binds one only by as much as its level is deeper than that.", "Some of these results are doubtful; see the notes after them."], "band_gap_eV": {"HSE06": 5.72, "DD-r²SCAN": 6.58, "HISS": 6.58, "r²SCAN": 4.59}, "level_above_valence_band_eV": {"HSE06": 1.56, "DD-r²SCAN": 1.83, "HISS": 2.15, "r²SCAN": 0.54}, "distance_between_the_minima_u½Å": {"HSE06": 3.48, "DD-r²SCAN": 3.57, "HISS": 3.6, "r²SCAN": 3.72}, "longest_move_of_an_atom_Å": {"HSE06": 0.4, "DD-r²SCAN": 0.39, "HISS": 0.4, "r²SCAN": 0.41}, "part_of_each_relaxation_energy_from_ions_beyond_the_cell_eV": 0.28, "states": [{"charge": 0, "net_spin_μB": 0, "structure_in_HSE06": "One O lies between the sites, with 1 O at 1.45 Å, 1 Ti at 1.99 Å, 2 Hf at 2.18 to 2.86 Å and 1 Sr at 2.84 Å. One Sr lies 0.34 Å from a 7-fold site of Hf, with 7 O at 2.25 to 2.84 Å. One Ti lies 0.46 Å from a 7-fold site of Hf, with 6 O at 1.81 to 2.18 Å. A 3-fold site of O is empty, 1.11 Å from the O, 1.74 Å from the Sr and 2.41 Å from the Ti.", "relaxation_is_a_rough_one_from_an_extended_curve_in": "HSE06 and DD-r²SCAN", "relaxation_energy_eV": {"HSE06": 2.65, "DD-r²SCAN": 2.81, "HISS": 3.11, "r²SCAN": 1.21}, "phonon_energy_meV": {"HSE06": 71, "DD-r²SCAN": 72, "HISS": 78, "r²SCAN": 61}, "Huang_Rhys_factor": {"HSE06": 37.0, "DD-r²SCAN": 39.0, "HISS": 40.0, "r²SCAN": 18.0}}, {"charge": -1, "net_spin_μB": 1, "structure_in_HSE06": "One Sr lies on a 7-fold site of Hf, with 7 O at 2.26 to 2.55 Å. One Ti lies 0.30 Å from a 7-fold site of Hf, with 6 O at 1.84 to 2.16 Å. Those two atoms are 3.76 Å apart.", "relaxation_energy_eV": {"HSE06": 3.16, "DD-r²SCAN": 3.26, "HISS": 2.94, "r²SCAN": 3.29}, "phonon_energy_meV": {"HSE06": 38, "DD-r²SCAN": 36, "HISS": 36, "r²SCAN": 33}, "Huang_Rhys_factor": {"HSE06": 79.0, "DD-r²SCAN": 86.0, "HISS": 78.0, "r²SCAN": 95.0}}], "electron_capture": {"reaction": "Sr_Hf–Ti_Hf(0) + e⁻ → Sr_Hf–Ti_Hf(-1)", "centre": "neutral", "energy_released_eV": {"HSE06": 4.16, "DD-r²SCAN": 4.75, "HISS": 4.43, "r²SCAN": 4.05}, "barrier_rests_on_an_extended_curve_in": "HSE06, DD-r²SCAN, HISS and r²SCAN", "barrier_on_the_curves_eV": {"HSE06": "0.0 to 0.2, by where the extension begins", "DD-r²SCAN": "0.1 to 0.5, by where the extension begins", "HISS": "0.0 to 0.2, by where the extension begins", "r²SCAN": 0.04}, "Marcus's_barrier_eV": {"HSE06": 0.13, "DD-r²SCAN": 0.24, "HISS": 0.16}, "emitted_light_eV": {"HSE06": 1.0, "DD-r²SCAN": 1.49, "HISS": 1.49, "r²SCAN": 0.76}, "no_cross_section": "No usable electron–phonon coupling was obtained."}, "hole_capture": {"reaction": "Sr_Hf–Ti_Hf(-1) + h⁺ → Sr_Hf–Ti_Hf(0)", "centre": "attractive", "energy_released_eV": {"HSE06": 1.56, "DD-r²SCAN": 1.83, "HISS": 2.15, "r²SCAN": 0.54}, "barrier_rests_on_an_extended_curve_in": "DD-r²SCAN and r²SCAN", "Marcus's_barrier_eV": {"HSE06": 0.16, "DD-r²SCAN": 0.12, "HISS": 0.06}, "absorbed_light_that_frees_the_carrier_eV": {"HSE06": 4.72, "DD-r²SCAN": 5.09, "HISS": 5.09, "r²SCAN": 3.83}, "no_cross_section": "No usable electron–phonon coupling was obtained."}, "agreement_between_methods": {"the_level_lies": {"in the gap's lower half": "HSE06, DD-r²SCAN, HISS and r²SCAN"}, "the_electron's_capture_is": {"inverted": "HSE06, DD-r²SCAN, HISS and r²SCAN"}, "the_hole's_capture_is": {"not inverted": "HSE06, DD-r²SCAN, HISS and r²SCAN"}, "range_of_λ_among_the_hybrids_as_percent_of_its_mean": 4}, "atoms_in_HSE06": {"orbital_that_takes_the_carrier": "By Löwdin's projections at x = 0.5 and one k-point, which can make like atoms differ, it has 43% on O2 (mostly p) and 40% on O1 (mostly p), and 2% on the half of the atoms that is furthest from the defect.", "bonds_and_near_distances_that_change_most_Å_from_0_to_-1": ["O1–O2 1.447 → 2.120", "O1–Sr1 2.835 → 2.498", "O1–Hf2 2.865 → 3.084", "O5–Sr1 3.261 → 3.412", "O4–Ti1 1.874 → 2.017", "Hf3–O2 2.270 → 2.130"], "columns": "atom | place at x = 0, in Å from the defect's middle | move to x = 1, in Å | moments at x = 0 and 1, in μB | Bader charges likewise", "nearest_atoms": ["O1 | 0.83 -0.02 0.56 | -0.37 0.08 -0.14 | 0.00 0.35 | -0.72 -1.09", "Ti1 | 1.00 -1.51 -0.75 | -0.05 0.13 0.10 | 0.00 -0.01 | 2.41 2.43", "Sr1 | -1.65 1.20 -0.07 | -0.04 0.03 0.00 | 0.00 0.01 | 1.62 1.61", "O2 | 2.10 0.01 1.25 | 0.25 0.03 0.14 | 0.00 0.55 | -0.75 -1.01", "O3 | -0.66 -2.23 -0.71 | -0.01 -0.01 -0.02 | 0.00 0.01 | -1.27 -1.28", "O4 | 2.05 -2.75 -1.69 | 0.00 0.02 0.03 | 0.00 0.00 | -1.34 -1.39", "O5 | 0.18 -0.47 -2.18 | 0.04 -0.06 -0.10 | 0.00 0.01 | -1.33 -1.33", "O6 | 1.70 -2.54 0.87 | -0.02 0.02 0.03 | 0.00 0.00 | -1.38 -1.39", "Hf1 | 0.56 1.09 2.41 | 0.04 -0.09 -0.10 | 0.00 0.00 | 2.72 2.74", "O7 | 2.55 -0.14 -1.42 | -0.01 0.01 0.02 | 0.00 0.00 | -1.40 -1.40", "O8 | -0.67 3.10 -0.77 | -0.01 0.02 0.00 | 0.00 0.00 | -1.35 -1.35", "O9 | -2.67 -0.23 -1.56 | 0.00 0.00 -0.01 | 0.00 0.00 | -1.40 -1.40", "O10 | -1.08 2.07 2.07 | 0.03 0.00 -0.01 | 0.00 0.00 | -1.35 -1.35", "O11 | -3.09 -0.28 1.24 | -0.02 0.00 0.01 | 0.00 0.00 | -1.40 -1.40", "Hf2 | 3.21 1.45 -0.06 | -0.02 -0.03 0.02 | 0.00 0.00 | 2.77 2.77", "Hf3 | 2.79 -1.67 2.62 | 0.01 0.02 0.00 | 0.00 0.01 | 2.76 2.76"]}, "curves_in_HSE06": {"columns": "x | Q in u½Å | the cell's energy in eV above its own minimum, of Sr_Hf–Ti_Hf(0) | of Sr_Hf–Ti_Hf(-1). Brackets mark a point that the curve leaves out, as one charge's electrons are changing their state there or before it, and a dash one that wasn't obtained.", "points": ["-0.46 | -1.61 | 2.663 | (5.977)", "-0.37 | -1.27 | 1.448 | (4.687)", "-0.26 | -0.90 | 0.629 | (3.784)", "-0.18 | -0.61 | 0.262 | (3.347)", "0.00 | 0.00 | 0.000 | (2.881)", "0.25 | 0.87 | 0.326 | 1.850", "0.50 | 1.74 | 0.990 | 0.706", "0.75 | 2.61 | 1.642 | 0.150", "1.00 | 3.48 | (2.062) | 0.000", "1.23 | 4.30 | (2.273) | 0.098", "1.59 | 5.54 | (2.518) | 0.547", "1.98 | 6.90 | – | 1.412", "2.34 | 8.16 | – | 2.644"]}, "host_crystal": {"primitive_cell_Å": ["5.1136 0.0000 -0.0068", "0.0000 5.1816 0.0000", "-0.8647 0.0000 5.2237"], "supercell_matrix": [[-1, 2, -1], [1, 2, 1], [2, -1, -1]], "nearest_image_Å": 12.4, "means_over_directions_in_r²SCAN": {"optical_permittivity": 4.55, "static_permittivity": 17.6, "mean_longitudinal_optical_phonon_meV": 83}, "masses_of_one_band_and_valley_in_HSE06": {"electron": {"density_of_states": 1.6, "harmonic_mean": 1.3}, "hole": {"density_of_states": 3.1, "harmonic_mean": 2.7}}}, "notes_on_the_results": {"notes_with_values_in_HSE06_unless_they_name_another_method": ["At the other charge's structure Sr_Hf–Ti_Hf(0) has a lower electronic state than the one whose values are given: by 0.83 eV in HISS (net spin 0 μB) and 0.45 eV in r²SCAN (net spin 2 μB).", "Sr_Hf–Ti_Hf(-1) is never the lowest charge (a negative U), by at least 0.15 eV: 0 and -2 are equal at 1.41 eV from the valence band's edge.", "In HSE06, DD-r²SCAN, HISS and r²SCAN the carrier changes its orbital on the defect between the minima. The curves keep to one orbital, so barriers beyond that change are less sure.", "In r²SCAN the relaxation energy of Sr_Hf–Ti_Hf(0) is from a calculated point that the curves leave out, where the carrier has partly spread. The extended curve passes above it, at 2.52 eV, since the spreading lowers that point and the extension can overshoot, so the hole's barrier is rough."]}, "run_times": ["HSE06 relaxation and search for lower electronic states in our DFT code, 3 runs (144 atoms): 32 to 54 s each on one H100.", "HSE06 in our DFT code: both charges' relaxations, the points of both curves, and the searches for lower electronic states (144 atoms): 353 s on one H100.", "HSE06 relaxation of the perfect supercell, and band edges in the primitive cell, in our DFT code (144 atoms): 19 s on one H200.", "HSE06 electron–phonon couplings with the band edges in our DFT code (144 atoms): 69 s on one H100.", "DD-r²SCAN in our DFT code: both charges' relaxations, the points of both curves, and the searches for lower electronic states (144 atoms): 432 s on one H100.", "DD-r²SCAN relaxation of the perfect supercell, and band edges in the primitive cell, in our DFT code (144 atoms): 17 s on one H200.", "HISS in our DFT code: both charges' relaxations, the points of both curves, and the searches for lower electronic states (144 atoms): 409 s on one H100.", "HISS relaxation of the perfect supercell, and band edges in the primitive cell, in our DFT code (144 atoms): 49 s on one H200.", "r²SCAN in our DFT code: both charges' relaxations, the points of both curves, and the searches for lower electronic states (144 atoms): 1,456 s on 32 vCPUs (AMD EPYC 9755).", "r²SCAN relaxation of the perfect supercell, and band edges in the primitive cell, in our DFT code (144 atoms): 20 s on 32 vCPUs (AMD EPYC)."]}